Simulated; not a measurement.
{"conductor": "Os (hcp)", "space_group": "P6_3/mmc (194)", "shape": "a free-standing wire along [2-1-10]", "atoms_in_the_bare_cut's_repeat": "Os69", "nominal_diameter_nm_at_r²SCAN's_lattice": 2.12, "series": ["The wires of Os (hcp) along [2-1-10]"], "about": "The ballistic conductance counts the channels that are open along the current, with the atoms at rest. It's the most that this perfect periodic structure could pass, with ideal contacts, and isn't a resistivity: a real line conducts far less once it's longer than a mean free path, and roughness can scatter its surface's states most.", "method": "Plane-wave PAW DFT in VASP, in r²SCAN, PBEsol and RPBE, at 450 eV, with the datasets Os, about 11 Å of vacuum and no dipole correction. The structure is r²SCAN's, and in PBEsol and RPBE it's scaled evenly to that method's own bulk volume, without being relaxed again. The self-consistent run, which gives the work function, has a Gaussian smearing of 0.06 eV, and k-points that span 60 Å or more. In its fixed potential we took the bands and their slopes at 69 k-points in r²SCAN, on a mesh that is 3 times as fine near the Fermi level. Our own script then continued each level linearly across its cell of that mesh, found the chemical potential at 300 K, and averaged the number of open channels over the electrons' energies. The bulk's values are calculated likewise, along the same direction. The nominal diameter and cross-section are those of a cylinder that holds the conductor's atoms at the bulk's mean volume for an atom. The excess energy is at 0 K, over as much of the bulk crystal as its atoms make. 1 fΩ m² is 10⁻¹⁵ Ω m², and one quantum is 77.5 µS.", "structure_found_by": "Of the round cuts of about this diameter through the crystal, we took the one that breaks the fewest bonds for its girth, by a count of bonds and not by DFT. It keeps r²SCAN's bulk lattice along its axis, in the shortest repeat. PBEsol relaxed all its atoms, both as cut and from a shaken start with no symmetry. The shaken one ended no lower, to within 17 meV, so r²SCAN then relaxed the other. Longer repeats and other packings weren't searched, so it needn't be the lowest form, and a real wire might reconstruct or break up. r²SCAN's relaxation has 0.1 eV of smearing, and k-points that span 40 Å or more. With those it also tried a start with parallel moments and one with mixed signs. No moment of 0.1 μB stayed that lowers the cell by 3 meV, so the final runs start with no spin.", "tests": "Our sums gave free electrons' exact conductance within 1% in one, two and three dimensions, but they can miscount at a node or a small gap, usually upwards, unless the mesh there is very fine. Several metals' bulk conductances are within about 1% of those that a second code, our DFT code, gave by another method, and CoSi's and CuAl2's within 3%. A finer mesh moved most tested bulks' by at most about 1%. In six wires, of Cu, Ru, Mo, NiAl, CoSi and NbAs, a cutoff of 600 eV, 5 Å more vacuum or denser k-points in the self-consistent run moved r²SCAN's conductance by at most 1.3%, its excess energy by 0.2% and its work function by 0.09 eV (2%). Two other settings matter more. ", "lab_check": "The conductance hasn't been checked against measurements. The work functions missed our check, on 24 clean faces of ten elements, in films of 1.5 nm or more, against Derry, Kern and Worth's recommended values (as arXiv:1902.07811 quotes them). On average r²SCAN's were 0.28 eV (5.9%) off, PBEsol's 0.20 eV (4.2%) and RPBE's 0.41 eV (8.7%), mostly too low, where our mark was 5%. Their changes between faces were 38 to 43% off, against a mark of 35%, though about 89% had the right sign.", "results": {"r²SCAN": {"ballistic_conductance_along": {"[2-1-10]": {"in_quanta_of_2e2_over_h": 55.2, "per_area_of_the_cross_section_per_fOhm_m2": 1.21, "the_bulk's_per_fOhm_m2": 1.17, "over_the_bulk's": 1.03, "quanta_with_the_chemical_potential_shifted_by_eV": {"-0.2": 53.7, "-0.1": 54.0, "+0.1": 54.1, "+0.2": 55.5}, "conductivity_over_the_bulk's_if_all_states_had_one_lifetime": 0.753}}, "density_of_states_at_the_chemical_potential_per_eV_and_atom_of_the_conductor": 0.827, "the_bulk's_density_of_states": 0.577, "work_function_eV": 5.15, "excess_energy_eV_per_atom": 0.614, "excess_energy_per_nominal_surface_J_m2": 3.71}, "PBEsol": {"lengths_scaled_by": 0.9967, "ballistic_conductance_along": {"[2-1-10]": {"in_quanta_of_2e2_over_h": 55.6, "per_area_of_the_cross_section_per_fOhm_m2": 1.23, "the_bulk's_per_fOhm_m2": 1.19, "over_the_bulk's": 1.03, "quanta_with_the_chemical_potential_shifted_by_eV": {"-0.2": 54.3, "-0.1": 55.1, "+0.1": 54.6, "+0.2": 56.1}, "conductivity_over_the_bulk's_if_all_states_had_one_lifetime": 0.754}}, "density_of_states_at_the_chemical_potential_per_eV_and_atom_of_the_conductor": 0.85, "the_bulk's_density_of_states": 0.59, "work_function_eV": 5.22, "excess_energy_eV_per_atom": 0.641, "excess_energy_per_nominal_surface_J_m2": 3.91}, "RPBE": {"lengths_scaled_by": 1.0085, "ballistic_conductance_along": {"[2-1-10]": {"in_quanta_of_2e2_over_h": 55.5, "per_area_of_the_cross_section_per_fOhm_m2": 1.19, "the_bulk's_per_fOhm_m2": 1.17, "over_the_bulk's": 1.02, "quanta_with_the_chemical_potential_shifted_by_eV": {"-0.2": 53.5, "-0.1": 54.7, "+0.1": 54.7, "+0.2": 55.7}, "conductivity_over_the_bulk's_if_all_states_had_one_lifetime": 0.74}}, "density_of_states_at_the_chemical_potential_per_eV_and_atom_of_the_conductor": 0.894, "the_bulk's_density_of_states": 0.629, "work_function_eV": 4.96, "excess_energy_eV_per_atom": 0.541, "excess_energy_per_nominal_surface_J_m2": 3.22}}, "agreement_on_the_conductance_per_area": {"[2-1-10]": {"range_across_methods_as_percent_of_their_mean": 3, "it_is": "within 3% of the bulk's in at least one method"}}, "inside_the_wire": {"about": "In r²SCAN. The shares of the conductance along [2-1-10] weigh each state by its projections on the atoms' spheres, which favour d orbitals.", "a_bond_joins_atoms_of_the_ideal_cut_within_A": 3.21, "percent_of_the_bulk's_bonds_lost": 11, "mean_change_in_a_bond's_length_percent": -0.8, "widest_distance_across_between_nuclei_A": 20.6, "percent_of_atoms_that_lost_a_bond": 38, "percent_of_the_conductance_on_those": 49}, "structure_in_r²SCAN": {"repeat_A": [[2.7405, 0.0, 0.0]], "currents'_directions": {"[2-1-10]": [1.0, 0.0, 0.0]}, "atoms_A": [["Os", 0.0, 8.925, 13.986], ["Os", 1.37, 6.547, 13.986], ["Os", 1.37, 8.123, 11.85], ["Os", 1.37, 8.123, 16.123], ["Os", 0.0, 5.768, 11.849], ["Os", 0.0, 5.768, 16.124], ["Os", 0.0, 10.498, 11.84], ["Os", 0.0, 10.498, 16.133], ["Os", 1.37, 11.276, 13.986], ["Os", 0.0, 4.181, 13.986], ["Os", 0.0, 8.924, 9.667], ["Os", 0.0, 8.924, 18.306], ["Os", 1.37, 6.556, 9.661], ["Os", 1.37, 6.556, 18.312], ["Os", 1.37, 3.397, 11.85], ["Os", 1.37, 3.397, 16.123], ["Os", 1.37, 12.846, 11.845], ["Os", 1.37, 12.846, 16.128], ["Os", 1.37, 11.281, 9.657], ["Os", 1.37, 11.281, 18.316], ["Os", 0.0, 4.208, 9.671], ["Os", 0.0, 4.208, 18.302], ["Os", 0.0, 13.658, 13.986], ["Os", 1.37, 1.792, 13.986], ["Os", 1.37, 8.137, 7.505], ["Os", 1.37, 8.137, 20.468], ["Os", 0.0, 5.788, 7.511], ["Os", 0.0, 5.788, 20.462], ["Os", 0.0, 10.482, 7.518], ["Os", 0.0, 10.482, 20.454], ["Os", 0.0, 13.689, 9.683], ["Os", 0.0, 13.689, 18.29], ["Os", 0.0, 1.02, 11.811], ["Os", 0.0, 1.02, 16.162], ["Os", 1.37, 1.819, 9.662], ["Os", 1.37, 1.819, 18.31], ["Os", 0.0, 15.234, 11.837], ["Os", 0.0, 15.234, 16.136], ["Os", 1.37, 3.396, 7.508], ["Os", 1.37, 3.396, 20.465], ["Os", 1.37, 16.043, 13.986], ["Os", 1.37, 12.884, 7.498], ["Os", 1.37, 12.884, 20.474], ["Os", 0.0, -0.56, 13.986], ["Os", 0.0, 8.893, 5.426], ["Os", 0.0, 8.893, 22.547], ["Os", 1.37, 6.588, 5.427], ["Os", 1.37, 6.588, 22.546], ["Os", 1.37, 15.976, 9.653], ["Os", 1.37, 15.976, 18.319], ["Os", 1.37, 11.273, 5.445], ["Os", 1.37, 11.273, 22.528], ["Os", 0.0, 4.209, 5.436], ["Os", 0.0, 4.209, 22.537], ["Os", 0.0, 1.106, 7.508], ["Os", 0.0, 1.106, 20.464], ["Os", 0.0, -0.452, 9.754], ["Os", 0.0, -0.452, 18.219], ["Os", 1.37, -1.258, 11.834], ["Os", 1.37, -1.258, 16.139], ["Os", 0.0, 15.147, 7.603], ["Os", 0.0, 15.147, 20.369], ["Os", 1.37, 17.494, 11.901], ["Os", 1.37, 17.494, 16.072], ["Os", 0.0, 13.5, 5.43], ["Os", 0.0, 13.5, 22.543], ["Os", 0.0, 18.323, 13.986], ["Os", 1.37, 1.967, 5.459], ["Os", 1.37, 1.967, 22.513]]}, "run_times": ["r²SCAN relaxation of a bulk crystal, in VASP, 2 runs (2 atoms): 18 to 80 s each on 16 vCPUs (AMD EPYC, Intel Xeon).", "r²SCAN bands of a bulk crystal, in VASP (2 atoms): 145 s on 16 vCPUs (AMD EPYC).", "PBEsol relaxation of a bulk crystal, in VASP, 2 runs (2 atoms): 9 to 31 s each on 16 vCPUs (AMD EPYC, Intel Xeon).", "PBEsol bands of a bulk crystal, in VASP (2 atoms): 44 s on 16 vCPUs (Intel Xeon).", "RPBE relaxation of a bulk crystal, in VASP, 2 runs (2 atoms): 13 to 30 s each on 16 vCPUs (AMD EPYC, Intel Xeon).", "RPBE bands of a bulk crystal, in VASP (2 atoms): 77 s on 16 vCPUs (AMD EPYC).", "PBEsol relaxation of a wire, in VASP, 2 runs (69 atoms): 5,854 to 8,560 s each on 32 vCPUs (AMD EPYC).", "r²SCAN relaxation of a wire, in VASP (69 atoms): 5,973 s on 32 vCPUs (AMD EPYC).", "r²SCAN single point of a wire, in VASP, 2 runs (69 atoms): 8,482 to 9,903 s each on 32 vCPUs (AMD EPYC, Intel Xeon).", "r²SCAN bands of a wire, in VASP (69 atoms): 17,873 s on 32 vCPUs (AMD EPYC).", "r²SCAN single point of a bulk crystal, in VASP (2 atoms): 87 s on 16 vCPUs (AMD EPYC).", "PBEsol bands of a wire, in VASP (69 atoms): 14,283 s on 32 vCPUs (AMD EPYC).", "PBEsol single point of a bulk crystal, in VASP (2 atoms): 45 s on 16 vCPUs (Intel Xeon).", "RPBE bands of a wire, in VASP (69 atoms): 14,981 s on 32 vCPUs (Intel Xeon).", "RPBE single point of a bulk crystal, in VASP (2 atoms): 38 s on 16 vCPUs (AMD EPYC)."]}